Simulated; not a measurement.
{"formula": "Ba4Nb2O9", "space_group": "P6_3/m", "property": "point defect", "of": {"defect": "O vacancy", "site": ["O", "12i", 0.1101, 0.3553, 0.6088]}, "method": {"name": "r²SCAN supercell at one k-point, searched from several starting structures in PBEsol, corrected for its size, and set against HSE06's band edges", "program": "VASP 6.6.1, with our DFT code for the band edges and the permittivity, and pydefect 0.10.1 for the correction", "known_error": "Seven anion vacancies' levels were 0.6 eV from measured ones on average; formation energies were 0.5 eV off for Schottky and Frenkel pairs, nearly all in halides, and a like calculation of neutral oxygen vacancies was 0.8 eV off."}, "notes": ["The remaining notes are on the crystal's structure and ground state.", "In a wide-gap oxide of Ti, V, Nb, Ta, Mo or W, the gap in r²SCAN is typically 0 to 15% below the measured edge of absorption, by our tests."], "caution": "Some of these results are doubtful; see the notes after them.", "values": {"host_band_gap_eV": 5.16, "stable_charges": [2, 0, -1], "further_charges_may_be_stable": true, "transition_levels": [{"charges": "+2/0", "above_valence_band_eV": 3.6, "below_conduction_band_eV": 1.56}, {"charges": "0/-1", "above_valence_band_eV": 4.43, "below_conduction_band_eV": 0.73}], "formation_energy_with_fermi_level_at_valence_band_top_eV": {"+2": -6.29, "+1": -2.68, "0": 0.91, "-1": 5.33, "-2": 10.66}, "formation_energy_with_fermi_level_in_mid_gap_eV": -1.13, "growth_for_these_energies": {"favours_the_defect": "most", "chemical_potentials_from_elements_at_0_K_eV": {"O": -4.67}, "in_equilibrium_with": ["solid Ba₆Nb₂O₁₁ (structure by analogy)", "solid BaNbO₃ from the Materials Project"]}, "opposite_growth": {"chemical_potentials_from_elements_at_0_K_eV": {"O": -1.1}, "in_equilibrium_with": ["O₂ gas at 1000 K and 1 bar"], "adds_to_formation_energy_eV": 3.57}, "unpaired_electrons": {"+2": 0, "0": 0, "-1": 1}, "capture_of_a_carrier": {"charge_before": 0, "captures": "hole", "zero_phonon_line_eV": 3.59, "relaxation_energy_eV": 0.91, "mean_phonon_energy_meV": 50, "huang_rhys_factor": 18.3, "classical_barrier_to_nonradiative_capture_eV": 1.98, "emission_peak_if_radiative_eV": 2.68, "emission_width_at_300_K_eV": 0.58}}, "structure": {"cell": {"a": 6.089, "c": 16.547}, "sites": [["Ba", "2a", 0, 0, 0.25], ["Ba", "2b", 0, 0, 0], ["Ba", "4f", "1/3", "2/3", 0.1351], ["Nb", "4f", "1/3", "2/3", 0.6591], ["O", "6h", 0.4733, 0.0431, 0.25], ["O", "12i", 0.1101, 0.3553, 0.6088]], "relaxed_in": "r²SCAN", "starting_structure": "a calculated one from the Materials Project"}, "ground_state": {"method": "r²SCAN", "program": "our DFT code", "energy_above_hull_meV_per_atom": 0, "magnetic_order": "none"}, "notes_on_the_results": {"notes": ["Charges from +2 to −2 were calculated, in a supercell of 90 atoms whose images lie 10.5 Å apart. There, at one mean-value k-point, away from Γ, VASP relaxed 13 defect structures with PBEsol, and then, with r²SCAN, the best at each charge that the defect held. A relaxation stops, often at its first step in the second functional, once it is predicted to gain under 4 meV more in the first or 8 meV in the second, and that gain is counted. One that runs out of steps may have up to 50 meV left. The size correction (after Kumagai and Oba) uses a static permittivity of 13 to 21 by axis. Of two sites it is on the one that is lowest at a charge of +2, by 0.05 eV in PBEsol. Its other charges were started only there, and on another site its levels may differ.", "Aligned by the mean electrostatic potential, HSE06's valence-band top lies 0.73 eV below r²SCAN's, and its conduction-band bottom 0.36 eV above r²SCAN's, whose gap is 4.07 eV with the supercell's settings. Unless it is said below, a deep level stays put while those edges move, so its depth changes by that edge's shift.", "The level (+2/0) takes more than one electron at once, but there the charge +1 lies 0.01 eV higher, so near that a negative U isn't shown.", "At a charge of +2, one O atom nearby moves 1.5 Å, to lie between two empty sites, and then has 1 Nb at 1.90 Å and 1 Ba at 2.70 Å, while one other O atom moves 1.2 Å towards the site. At a charge of 0, one O atom nearby moves 1.7 Å, to lie between two empty sites, and then has 1 Nb at 1.91 Å and 2 Ba at 2.62 to 2.79 Å. At a charge of −1, with one unpaired electron and 78% of the atoms' spin on two Nb, one O atom nearby moves 1.7 Å, to lie between two empty sites, and then has 1 Nb at 1.91 Å and 2 Ba at 2.63 to 2.78 Å, while one other O atom moves 1.0 Å.", "At a charge of −2 it or the atoms near it can rearrange, but the best such structure that was found misses being stable by 0.17 eV where it comes nearest: its nearest Nb (at first 1.89 Å away) moves about 0.15 Å outwards.", "At a charge of 0 the defect can capture a hole from the valence-band top, which frees 3.59 eV. The atoms then move, by 4.8 amu^½ Å in mass-weighted distance, and give 0.91 eV to phonons, so the emission peaks at 2.68 eV. Of that relaxation, 0.29 eV is the correction for the cell's size, mostly for the ions' polarisation beyond it. The motion and its forces are only those within the cell. By the forces that set off that motion, the phonons' mean energy is 50 meV, and so the Huang–Rhys factor is 18. That makes the band 0.50 eV wide at half its height in the cold, and 0.58 eV at 300 K. The two states' parabolas cross 2.0 eV up, which is the classical barrier to capture without light. Any error in HSE06's gap passes into these energies. This capture is at the level (+1/0), 3.59 eV above the valence-band top and 1.57 eV below the conduction-band bottom. That isn't among the levels above, since the state at a charge of +1 misses being stable by 0.01 eV where it comes nearest. In that state, with one unpaired electron and 72% of the atoms' spin on one Nb, one O atom nearby moves 1.9 Å, to lie between two empty sites, and then has 1 Nb at 1.90 Å and 2 Ba at 2.65 to 2.71 Å. Stiff modes rule the phonons' mean energy, so the Huang–Rhys factor is a lower bound. The hole is taken from its band's edge, though by this method it first traps itself in this crystal, by 0.92 eV, which would lower the zero-phonon line by as much. In our tests in GaN, this method's emission peaks were 0.15 to 0.9 eV too low.", "O₂ is taken as no richer than at 1000 K and 1 bar, and all else is at 0 K. With the Fermi level less than 3.14 eV above the valence-band top its energy is below zero, so it would form until it had pushed the Fermi level back.", "By this method, the last electron at a charge of −1 is bound hardly more deeply, if at all, than one that traps itself in the perfect crystal, which gains 0.71 eV with its self-interaction avoided. So it may belong or pass to the host, and that charge may not be stable. Only the nearest neighbours are listed, so longer bonds may be left out. In such a compound of Nb, HSE06's gap may be too wide as well as too narrow, and the levels' depths err with it. The edges' error also passes into the formation energies of charged states, and of those with a shallow or localised carrier."]}, "run_times": {"this_property": ["Our DFT code, r²SCAN single point (30 atoms, 32 k-points): 15 s on 4 vCPUs (AMD EPYC).", "Our DFT code, HSE06 single point with band energies (30 atoms, 18 k-points, bands at 1 k-point): 1.8 min on 16 vCPUs (AMD EPYC).", "Our DFT code, r²SCAN single point with band energies (30 atoms, 50 k-points, bands at 4 k-points): 17 s on 4 vCPUs (AMD EPYC).", "Our DFT code, r²SCAN DFPT Γ-point phonons, permittivity and Born charges with their ground state (30 atoms, 32 k-points, further k-points of its own for the field's response): 1.8 min on 16 vCPUs (AMD EPYC).", "pydefect, finite-size charge corrections, 17 runs: 2 to 3 s each on 4 vCPUs, summing to 49 s.", "Its runs, timed or not, include those on the perfect crystal, and any on an element, but not those behind its hull of competing phases."]}}